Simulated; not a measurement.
{"formula": "Tb5CuBi3", "space_group": "P-62m", "property": "Bader charges", "method": {"name": "r²SCAN+rVV10, with Bader's analysis of the density", "program": "our DFT code", "known_error": "In our tests on ten compounds of lanthanides with 4f in the core, our DFT code's charge on the lanthanide was 0.03 to 0.08 e higher than VASP's, and no other element's differed by more."}, "notes": ["Sites are numbered by element in the order of the structure's list, and are given only where an element's atoms differ by 0.05 e or more.", "A Bader charge is not an oxidation state: in a salt it's usually smaller, and in an alloy it also counts how the atoms share the space.", "Our own script averages the atoms' charges, and gives any maximum of the density on a bond between two like atoms of a non-metal or metalloid to those atoms.", "Electrons between the atoms, as in an electride, count as an atom's unless the density has a maximum there.", "The values leave out spin–orbit coupling.", "The remaining notes are on the crystal's structure and ground state.", "Tb is calculated as trivalent, with its 4f electrons held in the core, so their moment and levels are left out. Its PAW file is pslibrary's, regenerated with an added f projector that was set by agreement with VASP.", "The ground state's values with spin–orbit coupling are our DFT code's without it, plus the changes that VASP finds in r²SCAN, since our DFT code can't add it with our PAW files that hold 4f electrons in the core."], "caution": "The crystal's structure or ground state is in some doubt; see the notes after the results.", "values": {"mean_charges_e": {"Tb": 1.24, "Cu": -1.17, "Bi": -1.68}, "charges_of_unlike_sites_e": {"Tb1": 1.39, "Tb2": 1.35, "Tb3": 1.04, "Bi1": -1.71, "Bi2": -1.65}, "mean_basin_volumes_Å3": {"Tb": 20.0, "Cu": 22.0, "Bi": 38.2}}, "structure": {"cell": {"a": 9.267, "c": 6.363}, "sites": [["Tb", "3f", 0.2452, 0, 0], ["Tb", "3g", 0.737, 0, 0.5], ["Tb", "4h", "1/3", "2/3", 0.2504], ["Cu", "2e", 0, 0, 0.2879], ["Bi", "3f", 0.6109, 0, 0], ["Bi", "3g", 0.3818, 0, 0.5]], "relaxed_in": "r²SCAN+rVV10", "starting_structure": "a calculated one from the Materials Project"}, "ground_state": {"method": "r²SCAN+rVV10", "program": "our DFT code", "energy_above_hull_meV_per_atom": 29, "magnetic_order_without_4f_moments": "antiferromagnetic", "kind_of_order_is_decided_in_this_method": false}, "notes_on_the_results": {"notes": ["The remaining notes are on the crystal's structure and ground state.", "The crystal's relaxation began in space group P6_3/mcm with 18 atoms in the primitive cell, and didn't keep that symmetry.", "The magnetic order is undecided, since the lowest states are too close to rank with confidence. DFT often gives a metal weak moments, outside its 4f shells, that the real one lacks, so this one's may not be real. In the real crystal, ordered 4f spins can induce such weak moments, and set their order."]}, "run_times": {"this_property": ["Our DFT code, r²SCAN+rVV10 single point with Bader charges, 2 runs (36 atoms, 144 k-points, spin-polarised): 15 to 30 min each on 16 vCPUs (AMD EPYC)."]}}